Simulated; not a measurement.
{"step": "Hf(NH3)Cp2Cl* → Hf(NH3)Cp2* + Cl*", "abbreviations": {"Cp": "cyclopentadienyl, C5H5"}, "face": "HfN(100)", "about": "Part of a network of reactions for the thermal atomic layer deposition of HfN on itself. The slab was cut from the crystal at rev-vdW-DF2's lattice (a = 4.529 Å), and is 6.9 Å thick, with its lowest 50% of atoms held and Hf and N outermost. In rev-vdW-DF2 it had the lowest surface energy of 6 endings with the film's own formula, of 6 low-index faces that aren't polar, each in its smallest cell. In rev-vdW-DF2's tests of this slab with Cl, CO and an adatom, a finer k-mesh than the energies' moved an energy of adsorption by up to 0.02 eV (1.1%), a wider cell (where the site was the same) by 0.01 eV (0.6%), and more held layers by 0.07 eV (3.0%), where the percentages are of those energies' mean size. Its low work function can bring the program's warning of density in the vacuum, but 7.5 Å more vacuum moved the energies of NH₃, NH₂ and Br by at most 0.001 eV (0.1% of their binding). Vibrations are taken on a rigid slab, so by the reduced mass the stretch of a bond to one of its N, other than H's, can be a quarter or more too low.", "method": "Plane-wave PAW DFT in our DFT code. rev-vdW-DF2 made the structures and vibrations, from starts that learned potentials proposed, and r²SCAN+rVV10, optB88-vdW and RPBE are single points on those structures. optB88-vdW is close kin to rev-vdW-DF2, so their agreement shows little, and RPBE has no dispersion, so it binds large fragments too weakly. A star marks what is adsorbed. Each fragment is alone in its cell on a clean face, where a film that grows is crowded and rough. Energies are electronic, with no zero-point energy unless they say so. The slab is Hf60N60, with its lowest 60 atoms held, in a cell of 1.54 nm² by 27.5 Å, with a dipole correction. Its k-mesh is 2×2 shifted for structures and 3×3 shifted for energies, which are extrapolated from a Gaussian smearing of 0.2 eV. Each energy had a search for lower electronic states. rev-vdW-DF2's also tested for a magnet, and the other methods have spin only where it found one. Wavenumbers are with the slab held still, so by the reduced mass the stretch of a bond to one of its atoms is too low, by up to about half where that atom is much the lighter. Reactants and products are each at their lowest found, and apart, from runs that aren't among those timed here. Atoms count as bonded within 1.22 times the sum of their covalent radii plus 0.1 Å, and hollows of different stacking aren't told apart.", "search": "The learned potential PET-MAD began 18 scans and 40 guesses with the bonds half made, and refined the lowest, which it also tried at 24 other places. Another learned potential climbed from 32 copies of the lowest tops. DFT tried 4 of the lowest paths, and a lower one may exist. Moves between sites and conformers are taken to be faster than the step. One calculator jumped between all these structures, which is the likely cause of any warning on its trajectory's energy.", "known_errors": ["Against 15 barriers of small molecules on Ru, Rh, Ir and NiAl, derived from measurements (three are those of functionals that match molecular beams, one of them RPBE), the mean absolute error was 0.41 eV (46% of the mean size) in rev-vdW-DF2, 0.50 (55%) in r²SCAN+rVV10, 0.35 (39%) in optB88-vdW and 0.16 (18%) in RPBE. On average rev-vdW-DF2 put the 7 from the gas 0.56 eV (77%) too low, the 5 splittings on the surface 0.29 eV (31%) too low and the 3 recombinations 0.28 eV (22%) too high. In rev-vdW-DF2, 29 differences between them of over 0.2 eV (0.87 on average) were 58% off, and 86% had the right sign. So rev-vdW-DF2 missed our pass mark (0.2 eV and 25%, with differences under 50% off and 85% right in sign). RPBE met it. Trends between faces are barely tested. No measured case had a halogen, a precursor or a large ligand, or was on Mo or a silicide.", "In all 26 whole reactions that were checked against tabulated enthalpies (of metal halides, carbonyls and RuO₄), all four methods put the way from the gaseous precursor to the film too far uphill, by a mean 1.6 to 1.9 eV a molecule (47% to 57% of the mean size). Their spread doesn't show this error, and how it's shared among the steps is unknown.", "A random 162 steps were searched again on PET-MAD alone, about three times as hard and from another seed. In rev-vdW-DF2 its top was over 0.1 eV lower (about 14% of a typical barrier) in 24, and that much higher in 11. Only 10 of the lower ones were converged saddles that lead to the products, and those were at most 0.5 eV lower.", "As a test of the program alone, VASP made r²SCAN+rVV10 single points on the same structures for 1099 steps of smaller fragments without spin. Its barriers differed from our DFT code's by a mean 0.004 eV (0.6% of their mean size), and by at most 0.03."], "outcome": "The top is a saddle that was converged on DFT's forces, with a negative curvature along its mode. DFT relaxations from its two sides gave the structures before and after it. Those could stop at 0.05 eV/Å, so either may be a shelf and no true minimum.", "top_above_the_reactants_eV": {"rev-vdW-DF2": 0.44, "r²SCAN+rVV10": 0.41, "optB88-vdW": 0.36, "RPBE": 0.65, "range": "0.29 eV, 62% of their mean size (0.08 eV without RPBE)"}, "reaction_energy_eV": {"r²SCAN+rVV10": -1.51, "optB88-vdW": -1.09, "RPBE": -0.07, "signs": "agree"}, "rates": {"about": "By transition-state theory, at kT/h over the highest in free energy of the top and the two sides, with no tunnelling, diffusion or count of equivalent paths. Where two fragments meet, a constant is per site, and is to be multiplied by both coverages. The adsorbate's atoms vibrate harmonically on a rigid slab, with imaginary modes and those under 50 cm⁻¹ raised to that, which understates the entropy of what is loosely bound.", "°C": [200, 300, 400], "forward": {"rev-vdW-DF2_zero_point_change_to_the_top_eV": 0.05, "rev-vdW-DF2_prefactor_over_the_top_at_300_°C_per_s": "7.8e+12", "log10_rate_constant_per_s": {"rev-vdW-DF2": [7.7, 8.6, 9.3], "r²SCAN+rVV10": [7.9, 8.8, 9.4], "optB88-vdW": [8.5, 9.3, 9.9], "RPBE": [5.5, 6.8, 7.7], "range": [3.0, 2.5, 2.2], "range_without_RPBE": [0.8, 0.7, 0.6]}}, "backward": {"rev-vdW-DF2_zero_point_change_to_the_top_eV": 0.12, "rev-vdW-DF2_prefactor_over_the_top_at_300_°C_per_s": "1.3e+14", "log10_rate_constant_per_s": {"rev-vdW-DF2": [-2.9, 0.1, 2.2], "r²SCAN+rVV10": [-7.7, -3.9, -1.2], "optB88-vdW": [-2.6, 0.3, 2.4], "RPBE": [5.2, 6.8, 7.9], "range": [12.9, 10.7, 9.1], "range_without_RPBE": [5.1, 4.2, 3.6]}}}, "in_rev-vdW-DF2": {"apart": {"Hf(NH3)Cp2Cl*": "C to 1 Hf; Cl to 1 Hf", "Hf(NH3)Cp2*": "Hf to 4 Hf and 1 N; C to 1 Hf (×3); H to 1 Hf; C to 2 Hf (×3)", "Cl*": "Cl to 1 Hf"}, "along_the_path": {"before": {"eV_against_the_top_on_the_structures_mesh": -0.15, "parting_Hf1–Cl22_Å": 2.67, "bonded": "Hf to 1 Hf; Cl to 1 Hf"}, "top": {"eV_against_the_top_on_the_structures_mesh": 0.0, "parting_Hf1–Cl22_Å": 3.31, "bonded": "Hf to 1 Hf; Cl to 1 Hf"}, "after": {"eV_against_the_top_on_the_structures_mesh": -0.35, "parting_Hf1–Cl22_Å": 4.59, "bonded": "Hf to 1 Hf; Cl to 1 Hf"}}, "at_the_top": {"bonds_to_the_slab_Å": {"Hf1–Hf(s)": [3.42], "Cl22–Hf(s)": [2.53]}, "own_bonds_Å": {"Hf1–C2": 2.46, "Hf1–C4": 2.52, "C2–C4": 1.42, "Hf1–C6": 2.56, "C4–C6": 1.42, "Hf1–C8": 2.53, "C6–C8": 1.42, "Hf1–C10": 2.46, "C2–C10": 1.43, "C8–C10": 1.42, "Hf1–C12": 2.52, "Hf1–C14": 2.56, "C12–C14": 1.41, "Hf1–C16": 2.54, "C14–C16": 1.42, "Hf1–C18": 2.46, "C16–C18": 1.42, "Hf1–C20": 2.46, "C12–C20": 1.42, "C18–C20": 1.43, "Hf1–N23": 2.31}, "bader_charge_e": -0.5, "bader_charges_e": {"Hf1": 1.54, "C2": -0.17, "C4": -0.14, "C6": -0.17, "C8": -0.16, "C10": -0.16, "C12": -0.14, "C14": -0.17, "C16": -0.16, "C18": -0.16, "C20": -0.17, "Cl22": -0.74, "N23": -1.12}, "work_function_eV": {"clean": 2.87, "with_it": 2.6}, "d_band_centre_of_the_bonded_atoms_when_clean_eV": 1.44, "largest_move_of_a_slab_atom_Å": 0.2, "wavenumbers_cm-1": "75i 27 39 47 56 66 74 78 111 123 134 147 191 222 238 241 255 256 273 281 323 364 578 579 583 585 592 675 721 733 754 761 771 789 824 825 831 832 838 842 851 867 994 995 1007 1007 1046 1052 1059 1060 1116 1116 1145 1244 1245 1353 1355 1361 1362 1407 1411 1428 1429 1540 1571 3035 3047 3123 3123 3125 3125 3142 3145 3155 3157 3161 3237 3310", "structure_Å": "Hf1 0.00 0.00 3.47; C2 -1.40 -1.68 4.61; H3 -0.89 -2.58 4.94; C4 -2.02 -1.50 3.35; H5 -2.04 -2.23 2.54; C6 -2.54 -0.19 3.30; H7 -3.10 0.28 2.48; C8 -2.26 0.45 4.54; H9 -2.54 1.46 4.82; C10 -1.52 -0.46 5.34; H11 -1.19 -0.29 6.36; C12 2.48 -0.47 3.33; H13 2.81 -1.13 2.53; C14 2.37 0.94 3.26; H15 2.68 1.60 2.44; C16 1.85 1.40 4.50; H17 1.67 2.44 4.77; C18 1.60 0.27 5.32; H19 1.24 0.30 6.34; C20 2.01 -0.89 4.60; H21 1.95 -1.92 4.94; Cl22 0.71 -3.10 2.55; N23 -0.51 2.19 2.94; H24 -0.64 2.87 3.70; H25 -1.38 2.17 2.37; H26 0.24 2.54 2.32; Hf(s) -0.08 0.11 0.06; Hf(s) 0.70 -3.00 0.02"}}, "notes": ["Whatever has over nine atoms other than H is in a wider cell than the rest. Each energy is taken against its own cell's clean slab."], "run_times": ["a search for a fragment's poses with the learned potential PET-MAD (146 atoms): 1,272 s on 16 vCPUs (AMD EPYC).", "a search for a step's saddles with the learned potential PET-MAD (146 atoms): 2,735 s on 16 vCPUs (Intel Xeon).", "rev-vdW-DF2 search for a saddle and its ends in our DFT code, with the learned potential PET-MAD choosing the steps, 2 runs (146 atoms): 2,124 to 36,578 s each on 16 vCPUs (AMD EPYC, Intel Xeon).", "rev-vdW-DF2 relaxation of a slab in our DFT code (120 atoms): 125 s on 16 vCPUs (AMD EPYC).", "a run of our DFT code that needed more memory, 6 runs (120 to 146 atoms): 345 to 6,925 s each on 16 vCPUs (AMD EPYC, Intel Xeon).", "rev-vdW-DF2 single point on a slab in our DFT code, with a search for lower electronic states, 2 runs (120 to 146 atoms): 1,052 to 1,102 s each on 32 vCPUs (Intel Xeon).", "r²SCAN+rVV10 single point on a slab in our DFT code, with a search for lower electronic states, 2 runs (120 to 146 atoms): 881 to 994 s each on 16 vCPUs (Intel Xeon).", "optB88-vdW single point on a slab in our DFT code, with a search for lower electronic states, 2 runs (120 to 146 atoms): 210 to 323 s each on 16 vCPUs (AMD EPYC, Intel Xeon).", "RPBE single point on a slab in our DFT code, with a search for lower electronic states, 2 runs (120 to 146 atoms): 226 to 511 s each on 16 vCPUs (Intel Xeon).", "rev-vdW-DF2 single point on a slab in our DFT code, with a search for lower electronic states (120 atoms): 122 s on 16 vCPUs (AMD EPYC).", "searches for saddles and their ends with a learned potential, and not DFT (146 atoms): 50 s on one shared H100.", "rev-vdW-DF2 force constants of an adsorbate by finite differences in our DFT code, 5 runs (146 atoms): 1,393 to 1,857 s each on 32 vCPUs (AMD EPYC)."]}